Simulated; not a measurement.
{"material": "amorphous Ta₁₆Zr₁₅La₅Te₆₄ oxide", "family": "optical oxide films and glasses", "design": {"base": "Te", "second": "Zr", "second_percent": 15, "third": "Ta", "third_percent": 16, "fourth": "La", "fourth_percent": 5}, "nominal_atomic_percent": {"La": 1.64, "O": 67.27, "Ta": 5.24, "Te": 20.95, "Zr": 4.91}, "method": "One cell of this glass, which learned potentials quenched from the melt and DFT then relaxed. One cell's values scatter about the glass's. Springs kept the hot anions from pairing. So fast a quench leaves more disorder than a real glass has, and the composition may really crystallise or unmix. VASP then calculated the cells in r²SCAN+rVV10 at one k-point, without spin. A learned potential proposes how the ions follow a strain or a field, and directions in which it slides are pinned. That can leave one cell's modulus a fifth too high. The moduli are Voigt's averages, an upper bound. Neighbours are counted within 1.32 times the cation's usual distance to its three nearest anions, and their means are over the cations. The mean bond length averages each kind of bond's median. The formation energy is from the elements' crystals and molecules, with no correction. The electrons' responses are plain r²SCAN's. The spectrum is of independent electrons on a finer mesh, with the empty bands raised by HSE06's shift. Tauc's line is fitted where α is 30,000 to 200,000 per cm, and no gap is given where it ends well below the cells' lowest transitions. The index is at 633 nm, from ε∞ in a finite field, with that spectrum's dispersion.", "check_against_measurements": {"summary": "Against measurements on dense films and bulk glasses of oxides and oxynitrides, this method's mean error, and its root-mean-square error in a change, were: density 1% low and 5% (45 cases); Young's modulus 18% low and 21% (29 cases); index 1% high and 3% (34 cases); dielectric constant κ 3% low and 37% (76 cases); Tauc gap 13% low and 23% (31 cases, and 1 with no value). Over amorphous materials of all sorts, they were 1% high and 2% for 50 bond lengths, and 1% high and 13% for 53 coordination numbers. No formation energy or thermal conductivity was compared.", "properties": {"density": {"bar": "met", "least_change_taken_as_resolved": "12%"}, "Young's modulus": {"bar": "missed, with an error in a change of 21% (23% among films), against a bar of 11% and 64% for predicting no change", "least_change_taken_as_resolved": "26%"}, "refractive index": {"bar": "missed, with an error in a change of 4.1% among films, against a bar of 3.5% and 19% for predicting no change", "least_change_taken_as_resolved": "7%"}, "dielectric constant κ": {"bar": "missed, with an error in a change of 37% (45% among films), against a bar of 15% and 90% for predicting no change", "least_change_taken_as_resolved": "57%"}, "Tauc gap": {"bar": "missed, with an error in a change of 23%, against a bar of 9% and 39% for predicting no change", "least_change_taken_as_resolved": "26%"}, "mean bond length": {"bar": "missed, with an error in a change of 2.7% among films, against a bar of 2% and 22% for predicting no change", "least_change_taken_as_resolved": "4%"}, "mean coordination number": {"bar": "missed, with an error in a change of 13% (15% among films), against a bar of 10% and 69% for predicting no change", "least_change_taken_as_resolved": "17%"}}}, "atoms_in_the_cell": {"La": 3, "O": 69, "Ta": 5, "Te": 21, "Zr": 5}, "density_g_per_cm3": 5.796, "youngs_modulus_gpa": 65.314, "mean_coordination": 4.765, "mean_bond_length_angstrom": 2.045, "formation_energy_ev_per_atom": -2.032, "static_dielectric_constant": 20.736, "refractive_index": 2.118, "tauc_gap_ev": 3.879, "bulk_modulus_gpa": 43.428, "shear_modulus_gpa": 26.139, "electronic_dielectric_constant": 4.263, "hse06_gap_between_levels_at_gamma_ev": 3.516, "failures": [], "structure_from_the_learned_potential": {"cubic_cell_side_angstrom": 11.605, "positions_angstrom": {"La": [[6.665, 3.656, 9.21], [8.172, 7.041, 0.107], [6.988, 11.245, 8.801]], "O": [[6.456, 2.828, 2.796], [8.994, 9.964, 8.296], [2.898, 9.74, 6.861], [7.396, 10.431, 1.833], [3.279, 10.87, 11.223], [2.566, 3.288, 4.291], [10.058, 3.339, 7.785], [6.323, 8.294, 0.803], [4.149, 4.509, 2.3], [10.249, 10.372, 2.609], [4.804, 7.427, 7.824], [2.863, 7.972, 1.49], [8.664, 11.478, 10.796], [0.099, 6.461, 9.809], [6.905, 9.79, 4.303], [1.57, 1.013, 0.38], [3.75, 6.036, 4.498], [0.818, 9.834, 0.32], [1.878, 7.272, 7.455], [0.129, 7.974, 2.123], [2.777, 1.572, 9.815], [1.184, 8.507, 4.952], [7.763, 4.821, 7.457], [8.089, 7.717, 2.838], [8.253, 1.134, 1.705], [7.481, 5.271, 4.22], [0.958, 11.585, 7.811], [10.409, 7.965, 4.476], [9.934, 5.706, 5.774], [8.613, 0.385, 5.704], [1.724, 3.182, 1.805], [5.916, 2.317, 7.265], [11.224, 10.766, 4.994], [6.646, 8.734, 9.828], [8.952, 7.424, 9.475], [5.322, 1.365, 4.71], [6.488, 6.116, 9.849], [3.427, 7.191, 10.067], [10.667, 8.012, 7.341], [0.318, 5.245, 7.273], [11.531, 2.972, 0.225], [6.979, 3.143, 11.494], [9.341, 9.11, 0.275], [5.297, 0.777, 1.554], [1.876, 9.231, 9.534], [9.568, 5.065, 0.36], [4.64, 9.794, 2.593], [10.856, 1.119, 9.414], [9.928, 5.689, 2.936], [6.734, 5.316, 1.598], [7.882, 7.601, 5.625], [10.56, 3.156, 2.508], [3.795, 2.697, 0.418], [8.134, 1.725, 9.042], [5.913, 10.935, 10.998], [5.233, 4.101, 5.183], [11.213, 1.718, 5.958], [3.897, 0.398, 7.534], [6.661, 9.727, 6.99], [2.092, 2.138, 7.043], [0.984, 3.542, 9.284], [1.758, 10.02, 2.998], [1.133, 5.652, 4.756], [4.297, 4.374, 9.686], [5.304, 1.527, 9.55], [4.466, 9.753, 9.088], [5.415, 7.373, 3.296], [2.308, 5.072, 11.368], [10.558, 0.532, 0.588]], "Ta": [[9.141, 10.752, 1.069], [3.189, 8.516, 8.253], [8.829, 6.516, 4.27], [11.561, 9.308, 3.697], [6.496, 8.784, 2.668]], "Te": [[10.163, 0.768, 4.752], [6.434, 2.651, 5.472], [2.276, 11.596, 6.492], [6.65, 7.376, 8.395], [2.688, 4.811, 5.415], [0.177, 1.63, 1.675], [10.977, 4.791, 1.596], [1.153, 7.958, 0.559], [4.107, 5.673, 11.025], [5.033, 9.262, 10.917], [9.376, 1.628, 10.495], [7.716, 3.669, 1.53], [3.205, 8.786, 3.287], [10.22, 8.751, 9.016], [8.081, 9.524, 5.798], [1.393, 5.596, 8.826], [3.463, 2.795, 2.549], [9.628, 5.167, 7.659], [6.701, 0.725, 2.782], [3.805, 2.193, 8.224], [1.523, 10.95, 10.472]], "Zr": [[5.523, 5.382, 3.531], [0.21, 7.042, 5.955], [1.911, 3.036, 11.123], [0.134, 2.138, 7.899], [4.498, 0.934, 11.297]]}}, "structure_relaxed_by_dft": {"cubic_cell_side_angstrom": 11.68, "positions_angstrom": {"La": [[6.702, 3.679, 9.265], [8.207, 7.101, 0.096], [7.011, 11.326, 8.851]], "O": [[6.53, 2.828, 2.765], [9.024, 10.013, 8.338], [2.936, 9.796, 6.962], [7.452, 10.488, 1.871], [3.286, 10.934, 11.29], [2.535, 3.37, 4.235], [10.181, 3.357, 7.743], [6.382, 8.384, 0.816], [4.204, 4.479, 2.285], [10.338, 10.428, 2.575], [4.862, 7.46, 7.918], [2.87, 8.005, 1.516], [8.702, 11.541, 10.863], [0.164, 6.52, 9.843], [6.933, 9.834, 4.346], [1.542, 1.004, 0.344], [3.745, 6.074, 4.464], [0.855, 9.865, 0.344], [1.922, 7.313, 7.523], [0.132, 8.001, 2.144], [2.8, 1.576, 9.88], [1.159, 8.6, 5.011], [7.869, 4.851, 7.563], [8.136, 7.759, 2.881], [8.296, 1.121, 1.692], [7.492, 5.364, 4.269], [1.016, 11.618, 7.922], [10.463, 8.027, 4.488], [9.969, 5.791, 5.879], [8.691, 0.416, 5.64], [1.727, 3.183, 1.776], [5.931, 2.406, 7.302], [11.262, 10.83, 4.98], [6.689, 8.768, 9.901], [9.02, 7.487, 9.521], [5.338, 1.414, 4.761], [6.554, 6.159, 9.906], [3.423, 7.197, 10.112], [10.752, 8.106, 7.409], [0.323, 5.33, 7.31], [11.589, 2.963, 0.203], [7.079, 3.248, 11.551], [9.365, 9.165, 0.271], [5.36, 0.802, 1.505], [1.924, 9.269, 9.631], [9.671, 5.21, 0.493], [4.668, 9.844, 2.622], [10.888, 1.099, 9.465], [10.023, 5.678, 3.096], [6.794, 5.342, 1.632], [7.944, 7.704, 5.687], [10.637, 3.164, 2.511], [3.78, 2.669, 0.423], [8.174, 1.73, 9.123], [5.936, 10.988, 11.057], [5.246, 4.146, 5.175], [11.319, 1.619, 6.036], [3.923, 0.407, 7.608], [6.711, 9.859, 7.017], [2.101, 2.097, 7.122], [0.988, 3.541, 9.316], [1.772, 10.048, 3.007], [1.125, 5.744, 4.777], [4.384, 4.409, 9.774], [5.325, 1.55, 9.608], [4.511, 9.791, 9.178], [5.444, 7.416, 3.285], [2.339, 5.061, 11.399], [10.593, 0.54, 0.574]], "Ta": [[9.183, 10.816, 1.072], [3.227, 8.546, 8.349], [8.869, 6.586, 4.348], [11.63, 9.369, 3.71], [6.548, 8.838, 2.701]], "Te": [[10.267, 0.791, 4.755], [6.434, 2.696, 5.507], [2.309, 11.626, 6.584], [6.701, 7.414, 8.474], [2.672, 4.863, 5.378], [0.16, 1.634, 1.632], [11.051, 4.851, 1.73], [1.166, 7.997, 0.593], [4.11, 5.701, 11.089], [5.094, 9.311, 10.988], [9.43, 1.604, 10.561], [7.778, 3.711, 1.536], [3.23, 8.839, 3.291], [10.261, 8.833, 9.069], [8.118, 9.623, 5.828], [1.421, 5.638, 8.846], [3.451, 2.8, 2.518], [9.727, 5.178, 7.74], [6.737, 0.753, 2.755], [3.795, 2.198, 8.282], [1.535, 10.973, 10.56]], "Zr": [[5.537, 5.426, 3.529], [0.191, 7.124, 6.003], [1.876, 3.035, 11.173], [0.134, 2.106, 7.967], [4.506, 0.927, 11.344]]}}, "run_times": ["melt and quench on the learned potential PET-MAD-S 1.6, 6 runs (98 to 104 atoms): 3,683 to 5,602 s each on 4 vCPUs (Intel Xeon).", "r²SCAN+rVV10 relaxation in VASP, 6 runs (98 to 104 atoms): 401 to 1,350 s each on 16 vCPUs (AMD EPYC, Intel Xeon).", "r²SCAN response to a field in VASP, 4 runs (98 to 104 atoms): 2,039 to 3,734 s each on 16 vCPUs (AMD EPYC, Intel Xeon).", "r²SCAN+rVV10 force constants in VASP, 4 runs (98 to 104 atoms): 480 to 799 s each on 16 vCPUs (AMD EPYC, Intel Xeon).", "r²SCAN+rVV10 elastic constants in VASP, 6 runs (98 to 104 atoms): 810 to 1,613 s each on 16 vCPUs (AMD EPYC, Intel Xeon).", "HSE06 levels in VASP, 4 runs (98 to 104 atoms): 232 to 400 s each on 16 vCPUs (AMD EPYC, Intel Xeon).", "r²SCAN optical spectrum in VASP, 4 runs (98 to 104 atoms): 537 to 852 s each on 16 vCPUs (Intel Xeon)."]}